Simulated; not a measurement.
{"material": "amorphous SiO₂/largely crystalline HfO₂ with an oxide layer of 50% In and 50% Sr", "family": "dipole layers between amorphous silica and largely crystalline hafnia", "design": {"dopant": "Sr", "codopant": "In", "share": 50}, "added_cations_1e14_per_cm2": {"In": 3.63, "Sr": 3.63}, "method": "Learned potentials made this structure. NEP89 quenched the two films, and PET-MAD relaxed them, and then, with every mass set to 25 u, melted the middle of the stack at 5000 K, held it at 3200 K for 4.5 ps, cooled it to 1400 K in 9 ps and then to 100 K, and relaxed it. r²SCAN at 500 eV (PAW, Γ point, dipole correction) then relaxed it for up to 12 steps, towards 0.12 eV/Å. Atoms tagged 0 stayed where the potentials put them, and those tagged 2 moved as one body. The undoped stacks' and crystalline oxides' values were calculated beforehand in the DFT code, with the same PAW files. A threshold shift is the vacuum step of a blank, which is the same stack with a layer of HfO₂, less this stack's.", "check_against_measurements": "This method missed its check: for six elements, differences between mean shifts were 0.32 V off, where 0.25 was allowed and predicting no change gives 0.44. That supports a large change's direction, and not its size. The other quantities are unchecked. No measured shift was compared for In. Measured with Sr alone, in other stacks: the most negative of five caps of unknown dose (Kirsch et al., Applied Physics Letters, 2008), whose shifts were 0.25 to 0.6 V in size (Sivasubramani et al., VLSI Symposium 2007).", "limits": "There is no silicon channel, gate metal or fixed charge, and the layer was put at the interface by hand. The potentials have no explicit long-range electrostatics. PET-MAD's energies favour large dipoles more than r²SCAN's do, so it probably exaggerates differences between layers. The slab's free faces can set its gap. The melt's height is fixed by an assumed volume for each oxide, which the added thickness mostly repeats.", "note": "This is one small glass. Its step scatters from glass to glass by 0.6 to 1.2 V, depending on the layer, so only the mean of many is a prediction. A state's shares are as the DFT code divides it among the atoms, and another division would give other shares.", "zero_of_the_shifts": "The blank only adds HfO₂ to HfO₂, which should shift nothing, yet its vacuum step lies 0.26 ± 0.05 V from that of the stack with no layer, for an unknown cause. So the zero of these shifts is unsure by about that much, and those from the blank were mostly more negative than the measured ones.", "threshold_shift_of_all_cells_V": {"mean": -0.814, "standard_error": 0.07, "cells": 127, "mean_from_the_stack_with_no_layer": -0.549}, "r2SCAN": {"vacuum_step_hafnia_less_silica_eV": -0.066, "slab_gap_eV": 3.379, "highest_filled_state_shares": {"O": 0.95, "Si": 0.0, "Hf": 0.04, "Sr": 0.0, "In": 0.01}, "lowest_empty_state_shares": {"O": 0.59, "Si": 0.05, "Hf": 0.03, "Sr": 0.06, "In": 0.27}, "threshold_shift_V": -1.579, "largest_force_left_eV_per_angstrom": 0.492, "dopants": {"In": {"effective_coordination_number": 4.7, "oxygen_bond_angstrom": 2.103, "share_of_its_oxygens_on_Si": 0.31, "share_of_its_oxygens_on_Hf": 0.62}, "Sr": {"effective_coordination_number": 4.38, "oxygen_bond_angstrom": 2.497, "share_of_its_oxygens_on_Si": 0.44, "share_of_its_oxygens_on_Hf": 0.56}}, "Si_O_Si_bridges": 44, "oxygens_on_one_Si": 8, "O_O_bonds": 0}, "structure_from_the_learned_potentials": {"cell_angstrom": [10.5, 10.5, 29.0], "elements": "O O O O O O Si Si Si O O O Si O Si Si Si Si O O O O O Si O O O Si O O Si O O O Si O O O Si O O Si O O O O O Si Si O Si O O O O O Si O O Si O Si O Si Si Si O O Si O O O O Hf Hf O Hf Hf O O Hf O O O Hf O O O O O O O Hf O Hf O O O O O Hf Hf O O O Hf Hf Hf O Hf O Hf O O O Hf O Hf O O O O O Hf O O O O O Hf O O Hf O Hf O O O Hf O O Hf Hf O O O O Sr In O O In O O O O Sr Sr In O In Sr", "tags": "110011000000110100011000011101011011011011000001000010111000010101010111122221121222212121222121212221222112111121121212212111122212111111112212111111111111111111", "positions_angstrom": [[9.027, 1.513, 15.889], [2.975, 4.536, 10.068], [2.245, 6.961, 5.956], [9.739, 0.756, 5.169], [8.576, 0.383, 11.228], [7.88, 9.912, 8.98], [4.377, 3.445, 6.737], [8.325, 4.834, 6.517], [2.793, 5.748, 6.884], [3.972, 4.904, 6.105], [1.731, 2.239, 8.807], [9.006, 8.667, 5.497], [2.107, 0.824, 12.182], [3.285, 7.228, 10.755], [6.05, 4.673, 8.745], [6.992, 0.517, 11.797], [5.438, 9.182, 6.573], [8.047, 7.608, 6.294], [8.058, 1.578, 6.94], [2.803, 1.886, 11.138], [0.861, 7.58, 11.613], [2.16, 9.079, 7.706], [0.265, 2.458, 6.746], [9.608, 6.411, 8.528], [4.755, 3.789, 8.297], [6.95, 3.956, 9.925], [3.059, 7.87, 13.323], [8.993, 9.726, 10.159], [3.973, 8.956, 5.898], [8.972, 3.05, 11.378], [6.451, 1.424, 6.818], [0.909, 3.617, 11.17], [0.512, 1.361, 12.401], [10.213, 9.863, 7.376], [9.839, 7.096, 11.405], [9.22, 6.589, 12.76], [1.187, 9.284, 5.299], [5.326, 5.888, 9.622], [2.848, 1.436, 15.223], [9.506, 5.06, 7.63], [9.592, 6.101, 10.115], [2.145, 3.099, 10.242], [5.422, 9.258, 8.216], [1.712, 4.614, 7.356], [3.032, 2.526, 6.623], [6.487, 8.022, 6.167], [5.645, 2.652, 6.105], [3.666, 6.018, 9.719], [9.346, 2.083, 6.08], [3.34, 6.514, 8.196], [2.411, 8.58, 6.17], [6.914, 4.845, 7.364], [6.997, 10.122, 13.11], [8.411, 7.38, 7.903], [0.065, 9.604, 9.722], [6.652, 2.1, 11.898], [10.357, 2.929, 12.21], [0.404, 7.352, 8.3], [8.251, 6.157, 5.58], [1.647, 2.975, 7.378], [6.047, 0.08, 6.014], [2.401, 8.108, 11.907], [5.942, 1.275, 8.35], [7.411, 3.509, 11.45], [10.173, 9.781, 5.755], [6.288, 10.331, 9.07], [8.738, 3.546, 5.596], [5.983, 10.34, 10.665], [0.667, 8.96, 8.32], [2.754, 0.946, 13.658], [8.861, 9.402, 16.076], [2.247, 9.779, 11.659], [2.587, 5.834, 16.628], [1.997, 4.334, 22.299], [8.994, 4.328, 22.305], [0.246, 0.193, 22.007], [0.251, 6.918, 23.4], [7.335, 7.946, 19.71], [5.484, 9.294, 20.071], [7.248, 5.443, 22.02], [9.056, 0.238, 17.606], [7.248, 0.194, 22.014], [5.5, 5.774, 23.831], [0.23, 2.914, 21.816], [3.747, 1.665, 23.4], [5.265, 6.813, 19.387], [1.996, 0.525, 23.817], [7.216, 6.945, 14.65], [5.494, 2.962, 23.784], [3.841, 1.185, 18.17], [2.006, 8.218, 23.763], [3.764, 8.167, 21.811], [0.242, 1.666, 23.399], [7.449, 9.28, 18.27], [3.755, 6.92, 23.399], [0.238, 3.982, 18.03], [9.001, 8.215, 23.777], [8.933, 6.701, 19.904], [2.001, 5.778, 23.823], [1.989, 2.964, 23.766], [5.501, 9.579, 22.295], [0.155, 8.046, 19.659], [8.997, 0.52, 23.825], [3.75, 0.194, 22.005], [5.505, 8.216, 23.775], [7.271, 2.49, 19.694], [5.492, 10.401, 18.244], [5.5, 4.329, 22.308], [1.951, 9.353, 20.166], [3.811, 2.585, 19.712], [3.721, 4.1, 18.292], [5.688, 5.135, 18.338], [5.492, 0.519, 23.822], [5.509, 9.31, 16.49], [1.885, 4.069, 20.136], [7.245, 1.666, 23.407], [5.552, 1.485, 19.944], [8.996, 9.579, 22.298], [7.031, 1.233, 17.832], [9.004, 5.772, 23.829], [3.755, 2.915, 21.818], [0.219, 9.432, 18.196], [3.752, 5.442, 22.015], [1.972, 0.134, 18.311], [0.378, 1.429, 17.817], [5.54, 4.048, 20.13], [7.323, 3.905, 18.218], [8.988, 2.963, 23.782], [7.243, 2.912, 21.822], [1.999, 9.583, 22.291], [9.002, 9.17, 20.256], [0.247, 5.44, 22.014], [3.7, 8.061, 19.765], [1.9, 2.804, 15.496], [0.226, 2.613, 19.633], [9.076, 4.034, 20.095], [9.004, 1.453, 19.559], [7.342, 6.541, 17.922], [1.81, 5.332, 18.43], [5.481, 4.796, 16.367], [0.245, 8.165, 21.814], [7.253, 6.919, 23.406], [9.01, 5.297, 18.391], [7.254, 8.164, 21.816], [2.351, 0.184, 16.121], [10.066, 3.55, 13.683], [1.982, 1.535, 19.843], [6.616, 7.563, 12.486], [10.39, 3.065, 15.974], [0.148, 6.537, 18.15], [7.157, 4.626, 12.593], [3.577, 4.077, 16.098], [3.479, 9.104, 18.112], [2.123, 6.821, 19.704], [4.303, 2.16, 15.466], [8.966, 4.638, 16.087], [9.28, 10.404, 14.031], [3.34, 8.304, 15.719], [8.492, 5.294, 14.169], [8.775, 8.344, 11.026], [7.235, 8.133, 16.321], [6.785, 2.718, 15.94]]}, "structure_after_r2SCAN": {"cell_angstrom": [10.5, 10.5, 29.0], "elements": "O O O O O O Si Si Si O O O Si O Si Si Si Si O O O O O Si O O O Si O O Si O O O Si O O O Si O O Si O O O O O Si Si O Si O O O O O Si O O Si O Si O Si Si Si O O Si O O O O Hf Hf O Hf Hf O O Hf O O O Hf O O O O O O O Hf O Hf O O O O O Hf Hf O O O Hf Hf Hf O Hf O Hf O O O Hf O Hf O O O O O Hf O O O O O Hf O O Hf O Hf O O O Hf O O Hf Hf O O O O Sr In O O In O O O O Sr Sr In O In Sr", "tags": "110011000000110100011000011101011011011011000001000010111000010101010111122221121222212121222121212221222112111121121212212111122212111111112212111111111111111111", "positions_angstrom": [[8.804, 1.124, 15.465], [3.028, 4.53, 10.056], [2.245, 6.961, 5.956], [9.739, 0.756, 5.169], [8.482, 0.287, 11.284], [7.854, 9.853, 9.037], [4.377, 3.445, 6.737], [8.325, 4.834, 6.517], [2.793, 5.748, 6.884], [3.972, 4.904, 6.105], [1.731, 2.239, 8.807], [9.006, 8.667, 5.497], [2.122, 0.682, 11.787], [3.449, 7.194, 10.676], [6.05, 4.673, 8.745], [6.906, 0.529, 11.782], [5.438, 9.182, 6.573], [8.047, 7.608, 6.294], [8.058, 1.578, 6.94], [2.946, 1.888, 11.027], [0.947, 7.572, 11.372], [2.16, 9.079, 7.706], [0.265, 2.458, 6.746], [9.608, 6.411, 8.528], [4.755, 3.789, 8.297], [6.976, 3.85, 9.759], [3.135, 8.034, 13.037], [8.969, 9.649, 10.222], [3.973, 8.956, 5.898], [9.012, 2.87, 10.958], [6.451, 1.424, 6.818], [0.952, 3.573, 11.094], [0.524, 1.131, 11.812], [10.213, 9.863, 7.376], [9.903, 7.026, 11.431], [9.711, 6.419, 12.87], [1.187, 9.284, 5.299], [5.377, 5.888, 9.593], [2.628, 1.009, 14.874], [9.506, 5.06, 7.63], [9.552, 6.101, 10.109], [2.209, 3.093, 10.203], [5.422, 9.258, 8.216], [1.712, 4.614, 7.356], [3.032, 2.526, 6.623], [6.487, 8.022, 6.167], [5.645, 2.652, 6.105], [3.732, 5.967, 9.668], [9.346, 2.083, 6.08], [3.34, 6.514, 8.196], [2.411, 8.58, 6.17], [6.914, 4.845, 7.364], [6.763, 10.256, 13.154], [8.411, 7.38, 7.903], [0.015, 9.585, 9.707], [6.637, 2.108, 11.765], [10.334, 2.671, 11.878], [0.404, 7.352, 8.3], [8.251, 6.157, 5.58], [1.647, 2.975, 7.378], [6.047, 0.08, 6.014], [2.445, 8.139, 11.614], [5.942, 1.275, 8.35], [7.504, 3.415, 11.233], [10.173, 9.781, 5.755], [6.278, 10.324, 9.075], [8.738, 3.546, 5.596], [5.91, 10.296, 10.658], [0.667, 8.96, 8.32], [2.561, 0.531, 13.31], [8.61, 8.989, 15.667], [2.401, 9.718, 11.103], [2.292, 5.429, 16.06], [1.69, 3.846, 21.739], [8.688, 3.84, 21.745], [-0.061, -0.296, 21.447], [-0.056, 6.429, 22.84], [7.028, 7.504, 19.17], [5.173, 8.835, 19.55], [6.942, 4.955, 21.46], [8.771, -0.16, 17.161], [6.942, -0.294, 21.454], [5.193, 5.285, 23.271], [-0.077, 2.426, 21.256], [3.44, 1.176, 22.84], [4.961, 6.362, 18.795], [1.689, 0.036, 23.257], [6.902, 6.866, 14.095], [5.187, 2.474, 23.225], [3.494, 0.797, 17.637], [1.699, 7.729, 23.203], [3.458, 7.678, 21.252], [-0.065, 1.177, 22.839], [7.077, 8.896, 17.776], [3.448, 6.431, 22.84], [-0.054, 3.536, 17.484], [8.694, 7.726, 23.217], [8.617, 6.256, 19.333], [1.694, 5.289, 23.263], [1.682, 2.476, 23.206], [5.194, 9.091, 21.736], [-0.146, 7.577, 19.103], [8.69, 0.031, 23.265], [3.443, -0.294, 21.445], [5.198, 7.727, 23.215], [6.948, 2.065, 19.121], [5.156, 10.013, 17.751], [5.193, 3.84, 21.748], [1.645, 8.871, 19.625], [3.489, 2.174, 19.156], [3.441, 3.694, 17.708], [5.41, 4.7, 17.741], [5.185, 0.031, 23.263], [5.15, 8.958, 15.933], [1.61, 3.61, 19.557], [6.938, 1.177, 22.847], [5.232, 1.033, 19.384], [8.689, 9.09, 21.738], [6.72, 0.83, 17.287], [8.697, 5.284, 23.269], [3.448, 2.427, 21.259], [-0.054, 8.974, 17.668], [3.446, 4.953, 21.455], [1.663, -0.305, 17.875], [0.093, 0.975, 17.375], [5.247, 3.592, 19.543], [7.029, 3.48, 17.625], [8.681, 2.474, 23.223], [6.936, 2.424, 21.262], [1.692, 9.095, 21.732], [8.7, 8.721, 19.674], [-0.06, 4.952, 21.454], [3.418, 7.588, 19.238], [1.674, 2.363, 15.118], [-0.077, 2.17, 19.114], [8.77, 3.581, 19.532], [8.681, 1.016, 19.045], [7.038, 6.141, 17.343], [1.522, 4.881, 17.854], [5.221, 4.427, 15.752], [-0.062, 7.677, 21.254], [6.946, 6.431, 22.847], [8.708, 4.864, 17.817], [6.948, 7.675, 21.257], [2.032, -0.26, 15.681], [9.95, 3.071, 13.366], [1.684, 1.084, 19.382], [5.588, 8.111, 12.532], [10.126, 2.711, 15.479], [-0.138, 6.093, 17.599], [7.28, 4.548, 12.309], [3.327, 3.69, 15.528], [3.231, 8.724, 17.644], [1.85, 6.358, 19.113], [4.087, 1.726, 15.042], [8.732, 4.366, 15.627], [9.239, 9.969, 13.731], [2.962, 7.871, 15.415], [8.277, 5.344, 13.894], [8.858, 8.319, 11.193], [6.903, 7.853, 15.873], [6.539, 2.226, 15.298]]}, "run_times": ["melt and quench of 2 cells with the learned potential PET-MAD, 64 runs (162 atoms): 3,182 to 5,678 s each on 4 vCPUs (AMD EPYC, Intel Xeon).", "r²SCAN relaxation, 128 runs (162 atoms): 132 to 921 s each on 16 vCPUs (AMD EPYC, Intel Xeon).", "HSE06 single point, 4 runs (162 atoms): 503 to 770 s each on 16 vCPUs (AMD EPYC)."]}